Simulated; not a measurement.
{"formula": "TaCoAl", "space_group": "P-62m", "property": "Bader charges", "method": {"name": "r²SCAN, with Bader's analysis of the density", "program": "our DFT code", "known_error": "In our tests on over 100 crystals, our DFT code's and VASP's mean charges of an element differed by 0.01 e in the median, and by about 0.3 e at most, in perchlorates, where our DFT code's match a calculation with all the electrons."}, "notes": ["Sites are numbered by element in the order of the structure's list, and are given only where an element's atoms differ by 0.05 e or more.", "A Bader charge is not an oxidation state: in a salt it's usually smaller, and in an alloy it also counts how the atoms share the space.", "Our own script averages the atoms' charges, and gives any maximum of the density on a bond between two like atoms of a non-metal or metalloid to those atoms.", "Electrons between the atoms, as in an electride, count as an atom's unless the density has a maximum there.", "The values leave out spin–orbit coupling.", "The remaining notes are on the crystal's structure and ground state.", "r²SCAN puts the magnetic metals Cr, Fe and Co too low in energy beside many of their compounds, so one that has been made can seem unstable, most of all where that element is among its competing phases.", "r²SCAN can give a metal moments that are too large, or that the real one lacks, and can choose the wrong order."], "structure": {"cell": {"a": 6.939, "c": 3.054}, "sites": [["Ta", "3f", 0.3908, 0, 0], ["Co", "1a", 0, 0, 0], ["Co", "2d", "1/3", "2/3", 0.5], ["Al", "3g", 0.7321, 0, 0.5]], "relaxed_in": "r²SCAN", "starting_structure": "a calculated one from the Alexandria database"}, "values": {"mean_charges_e": {"Ta": 0.85, "Co": -2.31, "Al": 1.46}, "charges_of_unlike_sites_e": {"Co1": -2.94, "Co2": -1.99}, "mean_basin_volumes_Å3": {"Ta": 15.4, "Co": 19.4, "Al": 7.6}}, "ground_state": {"method": "r²SCAN", "program": "our DFT code", "energy_above_hull_meV_per_atom": 109, "magnetic_order": "ferromagnetic"}, "run_times": {"this_property": ["Our DFT code, r²SCAN single point with Bader charges (9 atoms, 784 k-points, spin-polarised): 2.1 min on 4 vCPUs (AMD EPYC)."]}}